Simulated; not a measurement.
{"material": "amorphous Si₃₉Al₃₆B₂₅ oxide", "family": "silicate glasses and oxynitrides", "design": {"base": "Si", "second": "B", "second_percent": 25, "third": "Al", "third_percent": 36, "fourth": null, "fourth_percent": 0, "nitrogen": 0}, "nominal_atomic_percent": {"Al": 13.36, "B": 9.28, "O": 62.89, "Si": 14.47}, "method": "One cell of this glass, which learned potentials quenched from the melt and DFT then relaxed. One cell's values scatter about the glass's. Springs kept the hot anions from pairing. So fast a quench leaves more disorder than a real glass has, and the composition may really crystallise or unmix. VASP then calculated the cells in r²SCAN+rVV10 at one k-point, without spin. A cell counts as relaxed if no force is over 0.15 eV/Å. A learned potential proposes how the ions follow a strain or a field, and directions in which it slides are pinned. That can leave one cell's modulus a fifth too high. The moduli are Voigt's averages, an upper bound. Neighbours are counted within 1.32 times the cation's usual distance to its three nearest anions, and their means are over the cations. The mean bond length averages each kind of bond's median. The formation energy is from the elements' crystals and molecules, whose runs had their own cutoff and k-meshes, with no correction. The electrons' responses are plain r²SCAN's. The spectrum is of independent electrons on a finer mesh, with the empty bands raised by HSE06's shift. Tauc's line is fitted where α is 30,000 to 200,000 per cm, and no gap is given where it ends well below the cells' lowest transitions. The index is at 633 nm, from ε∞ in a finite field, with that spectrum's dispersion.", "check_against_measurements": {"summary": "Against measurements on dense films and bulk glasses of oxides and oxynitrides, this method's mean error, and its root-mean-square error in a change, were: density 1% low and 5% (45 cases); Young's modulus 18% low and 21% (29 cases); index 1% high and 3% (34 cases); dielectric constant κ 3% low and 37% (76 cases); Tauc gap 13% low and 23% (31 cases, and 1 with no value). Over amorphous materials of all sorts, they were 1% high and 2% for 50 bond lengths, and 1% high and 13% for 53 coordination numbers. No formation energy or thermal conductivity was compared.", "properties": {"density": {"bar": "met", "least_change_taken_as_resolved": "12%"}, "Young's modulus": {"bar": "missed, with an error in a change of 21% (23% among films), against a bar of 11% and 64% for predicting no change", "least_change_taken_as_resolved": "26%"}, "refractive index": {"bar": "missed, with an error in a change of 4.1% among films, against a bar of 3.5% and 19% for predicting no change", "least_change_taken_as_resolved": "7%"}, "dielectric constant κ": {"bar": "missed, with an error in a change of 37% (45% among films), against a bar of 15% and 90% for predicting no change", "least_change_taken_as_resolved": "57%"}, "Tauc gap": {"bar": "missed, with an error in a change of 23%, against a bar of 9% and 39% for predicting no change", "least_change_taken_as_resolved": "26%"}, "mean bond length": {"bar": "missed, with an error in a change of 2.7% among films, against a bar of 2% and 22% for predicting no change", "least_change_taken_as_resolved": "4%"}, "mean coordination number": {"bar": "missed, with an error in a change of 13% (15% among films), against a bar of 10% and 69% for predicting no change", "least_change_taken_as_resolved": "17%"}}}, "atoms_in_the_cell": {"Al": 13, "B": 9, "O": 61, "Si": 14}, "density_g_per_cm3": 2.467, "youngs_modulus_gpa": 73.725, "mean_coordination": 3.833, "mean_bond_length_angstrom": 1.641, "formation_energy_ev_per_atom": -2.916, "static_dielectric_constant": 5.286, "refractive_index": 1.543, "tauc_gap_ev": 6.79, "bulk_modulus_gpa": 54.342, "shear_modulus_gpa": 28.937, "electronic_dielectric_constant": 2.351, "hse06_gap_between_levels_at_gamma_ev": 5.8, "failures": [], "structure_from_the_learned_potential": {"cubic_cell_side_angstrom": 10.709, "positions_angstrom": {"Al": [[1.206, 5.967, 5.612], [8.473, 9.764, 5.929], [4.352, 7.769, 8.876], [2.052, 4.331, 8.268], [1.566, 9.131, 4.264], [5.02, 6.922, 1.314], [6.478, 10.129, 8.381], [7.825, 8.0, 2.439], [4.005, 9.98, 6.288], [9.729, 3.997, 5.155], [4.154, 9.614, 2.939], [1.557, 9.313, 1.073], [5.947, 6.104, 6.411]], "B": [[5.515, 7.581, 4.054], [7.674, 10.022, 0.304], [4.971, 2.116, 0.399], [3.508, 7.658, 5.966], [4.492, 5.263, 8.665], [10.016, 2.248, 3.099], [10.662, 0.907, 1.143], [0.272, 2.592, 9.914], [0.439, 3.965, 2.122]], "O": [[1.203, 4.367, 4.837], [0.961, 7.707, 1.271], [7.209, 4.984, 10.432], [9.778, 2.408, 9.272], [2.753, 9.702, 10.568], [9.375, 5.007, 8.83], [5.743, 10.616, 6.778], [0.597, 10.449, 4.765], [0.58, 5.114, 1.441], [10.176, 2.183, 4.486], [9.633, 3.461, 6.79], [4.362, 7.422, 10.547], [4.308, 2.641, 1.463], [3.05, 8.837, 5.203], [3.589, 4.26, 3.545], [2.647, 2.136, 4.765], [0.888, 1.653, 6.627], [4.794, 5.256, 1.497], [4.465, 1.092, 10.348], [6.188, 2.024, 5.189], [7.421, 10.544, 9.885], [0.2, 10.345, 0.85], [6.221, 2.589, 0.043], [7.534, 6.611, 6.823], [6.813, 7.685, 3.832], [6.865, 7.092, 1.199], [5.104, 4.119, 9.033], [7.732, 9.155, 7.533], [9.337, 0.444, 6.399], [2.822, 6.513, 5.976], [7.937, 9.505, 1.421], [4.785, 10.462, 4.452], [7.553, 7.433, 9.392], [9.325, 7.428, 3.026], [4.907, 9.963, 1.397], [3.888, 8.392, 7.243], [6.057, 3.624, 3.159], [0.419, 1.966, 0.416], [0.701, 6.349, 9.812], [0.882, 5.501, 7.396], [5.798, 4.585, 5.676], [8.109, 3.866, 4.617], [1.209, 3.436, 9.464], [5.065, 9.508, 9.274], [9.984, 1.146, 2.348], [2.385, 9.552, 2.719], [7.497, 3.234, 8.463], [2.85, 3.312, 7.142], [9.913, 3.546, 2.595], [3.199, 5.523, 8.829], [10.005, 5.807, 5.202], [1.498, 3.192, 2.548], [9.271, 6.609, 0.511], [9.798, 7.438, 8.014], [5.042, 7.326, 5.345], [4.637, 7.818, 2.963], [7.382, 10.341, 4.717], [3.22, 0.638, 6.858], [0.819, 7.533, 4.523], [5.222, 6.322, 8.072], [9.255, 8.34, 5.499]], "Si": [[2.256, 3.479, 3.96], [0.201, 6.473, 0.649], [9.1, 3.479, 8.262], [6.568, 3.564, 4.7], [4.692, 3.956, 2.39], [10.616, 0.933, 5.593], [6.113, 0.446, 5.19], [6.54, 3.73, 9.663], [10.535, 6.077, 8.497], [2.464, 1.96, 6.4], [4.254, 10.215, 10.631], [8.189, 7.579, 7.88], [9.873, 7.279, 4.508], [7.775, 6.449, 10.67]]}}, "structure_relaxed_by_dft": {"cubic_cell_side_angstrom": 10.694, "positions_angstrom": {"Al": [[1.208, 5.953, 5.604], [8.461, 9.75, 5.925], [4.341, 7.762, 8.861], [2.054, 4.333, 8.261], [1.566, 9.124, 4.252], [5.015, 6.923, 1.311], [6.473, 10.117, 8.368], [7.815, 7.994, 2.437], [4.0, 9.964, 6.282], [9.72, 3.992, 5.146], [4.147, 9.608, 2.925], [1.55, 9.299, 1.067], [5.94, 6.094, 6.407]], "B": [[5.509, 7.575, 4.05], [7.663, 10.022, 0.311], [4.949, 2.11, 0.4], [3.512, 7.641, 5.946], [4.486, 5.258, 8.662], [9.986, 2.239, 3.103], [10.644, 0.91, 1.148], [0.271, 2.597, 9.907], [0.443, 3.946, 2.114]], "O": [[1.192, 4.349, 4.828], [0.954, 7.697, 1.282], [7.202, 4.964, 10.429], [9.764, 2.402, 9.257], [2.739, 9.676, 10.541], [9.362, 5.001, 8.811], [5.741, 10.596, 6.765], [0.598, 10.442, 4.758], [0.593, 5.094, 1.431], [10.153, 2.18, 4.49], [9.62, 3.447, 6.774], [4.357, 7.424, 10.533], [4.284, 2.641, 1.463], [3.049, 8.83, 5.186], [3.58, 4.27, 3.542], [2.661, 2.131, 4.762], [0.896, 1.661, 6.615], [4.791, 5.257, 1.492], [4.435, 1.093, 10.328], [6.183, 2.023, 5.186], [7.403, 10.53, 9.872], [0.198, 10.335, 0.829], [6.206, 2.573, 0.048], [7.529, 6.592, 6.811], [6.808, 7.678, 3.833], [6.855, 7.089, 1.2], [5.098, 4.115, 9.027], [7.718, 9.137, 7.52], [9.324, 0.442, 6.41], [2.819, 6.498, 5.96], [7.921, 9.5, 1.429], [4.783, 10.448, 4.438], [7.545, 7.414, 9.383], [9.313, 7.406, 3.016], [4.903, 9.958, 1.386], [3.88, 8.383, 7.234], [6.044, 3.61, 3.15], [0.397, 1.988, 0.436], [0.709, 6.339, 9.797], [0.885, 5.491, 7.382], [5.786, 4.581, 5.664], [8.102, 3.864, 4.601], [1.206, 3.442, 9.449], [5.056, 9.5, 9.252], [9.964, 1.129, 2.358], [2.378, 9.551, 2.706], [7.483, 3.222, 8.449], [2.861, 3.319, 7.135], [9.902, 3.536, 2.597], [3.193, 5.527, 8.831], [9.998, 5.798, 5.196], [1.5, 3.17, 2.548], [9.265, 6.58, 0.513], [9.79, 7.436, 8.003], [5.033, 7.319, 5.344], [4.63, 7.814, 2.956], [7.385, 10.327, 4.7], [3.227, 0.64, 6.868], [0.824, 7.525, 4.518], [5.217, 6.32, 8.062], [9.247, 8.33, 5.494]], "Si": [[2.258, 3.47, 3.954], [0.211, 6.455, 0.651], [9.086, 3.472, 8.245], [6.56, 3.558, 4.69], [4.681, 3.957, 2.383], [10.598, 0.935, 5.595], [6.109, 0.444, 5.175], [6.531, 3.714, 9.656], [10.524, 6.073, 8.483], [2.475, 1.96, 6.4], [4.24, 10.199, 10.605], [8.178, 7.566, 7.871], [9.863, 7.27, 4.501], [7.765, 6.432, 10.664]]}}, "run_times": ["melt and quench on the learned potential PET-MAD-S 1.6 (with VASP's single points, to correct its pressure), 6 runs (97 to 100 atoms): 3,835 to 11,062 s each on 4 vCPUs (AMD EPYC, Intel Xeon).", "r²SCAN+rVV10 relaxation in VASP, 6 runs (97 to 100 atoms): 199 to 364 s each on 16 vCPUs (AMD EPYC, Intel Xeon).", "r²SCAN response to a field in VASP, 4 runs (97 atoms): 756 to 1,311 s each on 16 vCPUs (AMD EPYC, Intel Xeon).", "r²SCAN response to a field in VASP (again, by damped steps, as the Born charges had missed their sum rule), 3 runs (97 atoms): 699 to 2,319 s each on 16 vCPUs (AMD EPYC, Intel Xeon).", "r²SCAN+rVV10 force constants in VASP, 4 runs (97 atoms): 386 to 574 s each on 16 vCPUs (AMD EPYC, Intel Xeon).", "r²SCAN+rVV10 elastic constants in VASP, 6 runs (97 to 100 atoms): 607 to 1,090 s each on 16 vCPUs (AMD EPYC, Intel Xeon).", "HSE06 levels in VASP, 4 runs (97 atoms): 98 to 207 s each on 16 vCPUs (AMD EPYC).", "r²SCAN optical spectrum in VASP, 4 runs (97 atoms): 514 to 593 s each on 16 vCPUs (AMD EPYC, Intel Xeon)."]}